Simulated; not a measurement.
{"formula": "Ca2NiPt3Al4", "space_group": "P-4m2", "property": "electric field gradients and quadrupole couplings", "method": {"name": "r²SCAN", "program": "our DFT code", "known_error": "These runs use's own PAW data, which differ from the ground state's."}, "notes": ["The gradients are for atoms at rest. Vzz is the tensor's principal value of largest size. A coupling is the size of eQVzz/h, for the isotope's tabulated quadrupole moment Q (Stone, IAEA, INDC(NDS)-0833, 2021). A site's number counts its element's sites in the structure's order.", "Spin–orbit coupling is left out, which can move the gradients at and beside Pt. In our tests it moved some heavy elements' by next to nothing, and Bi's in Bi₂Se₃ by over half.", "At Ca, Ni, Al1, Al2 and Al3, a coarser mesh of k-points may change the gradient by up to a quarter, or by 0.04 × 10²¹ V/m² where it is small."], "values": {"sites": {"Ca": {"Vzz_1e21_V_per_m2": 1.31, "asymmetry": 0.14, "isotope": "43Ca", "quadrupole_coupling_size_MHz": 1.29, "highest_NQR_line_MHz": 0.276}, "Ni": {"Vzz_1e21_V_per_m2": 1.51, "asymmetry": 0.0, "isotope": "61Ni", "quadrupole_coupling_size_MHz": 5.92, "highest_NQR_line_MHz": 2.96}, "Pt1": {"Vzz_1e21_V_per_m2": 15.8, "asymmetry": 0.0, "Vzz_axis": "along c"}, "Pt2": {"Vzz_1e21_V_per_m2": -7.1, "asymmetry": 0.06, "Vzz_axis": "along c (towards a neighbouring Al)"}, "Al1": {"Vzz_1e21_V_per_m2": -0.25, "asymmetry": 0.0, "isotope": "27Al", "quadrupole_coupling_size_MHz": 0.898, "highest_NQR_line_MHz": 0.269}, "Al2": {"Vzz_1e21_V_per_m2": -0.1, "asymmetry": 0.0, "isotope": "27Al", "quadrupole_coupling_size_MHz": 0.359, "highest_NQR_line_MHz": 0.108}, "Al3": {"Vzz_1e21_V_per_m2": 1.35, "asymmetry": 0.64, "isotope": "27Al", "quadrupole_coupling_size_MHz": 4.8, "highest_NQR_line_MHz": 1.35}}}, "structure": {"cell": {"a": 4.213, "c": 10.26}, "sites": [["Ca", "2g", 0, 0.5, 0.2419], ["Ni", "1a", 0, 0, 0], ["Pt", "1b", 0.5, 0.5, 0], ["Pt", "2g", 0, 0.5, 0.6365], ["Al", "1c", 0.5, 0.5, 0.5], ["Al", "1d", 0, 0, 0.5], ["Al", "2g", 0, 0.5, 0.88]], "relaxed_in": "r²SCAN", "starting_structure": "a calculated one from the Alexandria database"}, "ground_state": {"method": "r²SCAN", "program": "our DFT code", "energy_above_hull_meV_per_atom": 45, "magnetic_order": "none"}, "notes_on_the_results": {"notes": ["By Löwdin's projections in our DFT code, Pt1's d orbitals hold 9.09 electrons, and dxy + dx²−y² − (dxz + dyz)/2 − dz² is −0.11, with z along the axis of Vzz; Pt2's d orbitals hold 9.10 electrons, and dxy + dx²−y² − (dxz + dyz)/2 − dz² is +0.05, with z along the axis of Vzz. These counts move charge from anions to cations, so they compare only between sites with like neighbours, and to about 0.03 electron. A positive imbalance makes Vzz more positive, but uneven p orbitals, which aren't counted, often outweigh it.", "The gradient at Pt1 and Pt2 is what is left of large parts that cancel.", "The gradient at Ni is less sure than the known error says. In our repeats of gradients over 0.3 × 10²¹ V/m² that passed our other checks, our DFT code's and VASP's sizes differed by over a quarter at 17 of 48 sites of Ni, against 4% of the sites of most other elements.", "We haven't compared a gradient at Pt1 and Pt2 with measurement, so the known error doesn't cover it."]}, "run_times": {"this_property": ["Our DFT code, r²SCAN single point with electric field gradients (10 atoms, 2,250 k-points): 60 s on 4 vCPUs (Intel Xeon).", "Our DFT code, r²SCAN single point with electric field gradients on a coarser k-mesh as a check (10 atoms, 1,024 k-points): 70 s on 4 vCPUs (Intel Xeon).", "Our DFT code, r²SCAN single point (10 atoms, 486 k-points): 32 s on 4 vCPUs (AMD EPYC).", "Together these used 11 vCPU-minutes."]}}